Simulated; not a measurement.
{"subject": "3C-SiC with Ge on 3.12% of the C sites (1.5×10²¹ cm⁻³)", "series": ["Dopants on 3.12% of the C sites of 3C-SiC (1.5×10²¹ cm⁻³)", "Ge on C in 3C-SiC"], "host": {"name": "3C-SiC", "space_group": "F-43m", "conventional_vectors_ang": {"a": [4.357, 0.0, 0.0], "b": [0.0, 0.0, 4.357], "c": [0.0, -4.357, 0.0]}, "about": "Its lattice was relaxed beforehand in our DFT code, with r²SCAN.", "conduction_edge_at": "X", "valence_edge_at": "Γ"}, "cell": {"about": "One neutral dopant in a periodic cell with the undoped lattice, so the dopants form an ordered array, all of them substitutional, with no pairs, clusters or compensating defects. It doesn't show whether so much can be dissolved, or how much of it would be active in a real sample. In particular, one neutral dopant can't form a negative DX centre by taking another's electron.", "formula": "Si32C31Ge", "nearest_dopants_apart_ang": 8.7, "vectors_ang": [[8.713, 0.0, 0.0], [0.0, 8.713, 0.0], [0.0, 0.0, 8.713]]}, "structure": {"method": "r²SCAN in VASP 6.6.1 (our patched build), on a k-mesh of 3×3×3, through Γ, with our own optimiser. PBEsol first relaxed 6 starts with no symmetry in a cell of 64 atoms: the dopant on its site, with its neighbours moved out or in, with a bond broken in either of two ways, and shaken. r²SCAN then relaxed the lowest few there, each with the symmetry that it nearly had, and the best once more with no symmetry and a bond stretched. A form with less symmetry is taken only if it's lower by about 0.03 eV. In r²SCAN, a dopant whose valence differs from the replaced atom's began with a moment, and unless one is given lost it, or was lower without it. A hybrid's own relaxation, which wasn't run, might trap a carrier that this leaves free.", "site": "C site, beside 4 Si", "point_group": "-43m", "keeps_the_site's_symmetry": true, "dopant's_move_ang": 0.0, "bonds_ang": ["Si 2.157", "Si 2.157", "Si 2.157", "Si 2.157"], "the_replaced_atom's_bonds_ang": ["Si 1.887", "Si 1.887", "Si 1.887", "Si 1.887"], "atoms_near_the_dopant_ang": ["Ge 0.000 0.000 0.000", "Si 1.245 1.245 -1.245", "Si 1.245 -1.245 1.245", "Si -1.245 1.245 1.245", "Si -1.245 -1.245 -1.245", "C 0.000 2.231 2.231", "C 0.000 2.231 -2.231", "C 0.000 -2.231 2.231", "C 0.000 -2.231 -2.231", "C 2.231 0.000 2.231", "C 2.231 0.000 -2.231", "C 2.231 2.231 0.000", "C 2.231 -2.231 0.000", "C -2.231 0.000 2.231", "C -2.231 0.000 -2.231", "C -2.231 2.231 0.000", "C -2.231 -2.231 0.000", "Si 1.092 -3.275 -1.092", "Si 1.092 -1.092 -3.275", "Si -1.092 1.092 -3.275", "Si -1.092 3.275 -1.092", "Si -1.092 -3.275 1.092", "Si -1.092 -1.092 3.275", "Si 1.092 1.092 3.275", "Si 1.092 3.275 1.092", "Si 3.275 1.092 1.092", "Si 3.275 -1.092 -1.092", "Si -3.275 1.092 -1.092", "Si -3.275 -1.092 1.092"]}, "lattice_strain": {"method": "r²SCAN in VASP 6.6.1 (our patched build): the doped cell's stress, less the undoped cell's and corrected for the plane waves' cutoff and the forces left on its atoms, over the host's stiffness. This is the strain that would free the cell, to first order, averaged over the dopant's orientations. It includes the free carriers' own effect. The bands below are at the undoped lattice, and the gap's further change is the undoped host's under this strain, in r²SCAN.", "known_error": "Against measured lattices, for 17 dopants in Si, Ge, diamond, GaAs, GaSb and two oxides, the median error in the strain over the dopants' density was 0.25 Å³, or 9%, with every sign right, which passed our check. In those oxides, Nb's in SrTiO₃ was 1% too large, and Sn's in In₂O₃ 37% too small. It has no layered host.", "mean_linear_strain_percent": 0.853, "linear_strain_over_the_dopants'_density_ang3": 5.65, "gap's_further_change_eV": 0.017}, "bands": {"method": "Each method is a self-consistent run in VASP 6.6.1 (our patched build) on the structure above, with a Gaussian smearing of 0.08 eV and no spin–orbit coupling. Our own script unfolds its orbitals by projecting them on the host's Bloch states. A doped cell's band edge is where most of the weight of the host's edge state has gone, so the dopant's own states may lie in the gap beyond it. Where the dopant splits degenerate states, an edge or valley is the mean of those that fold onto one k-point of the cell. Changes are from the same cell with no dopant, and an edge's own shift is against the mean potential at the cores of the host's atoms beyond the dopant's neighbours. A share on an atom is that of the weight within all the atoms' spheres. Carriers count as free where over half of their orbital (or 35%, if that gives a whole number of them) lies on the host's few states nearest the edge, or nearly all on its nearest dozen, and the edge itself holds some. Two filled orbitals that share one such state evenly count as one. The plane waves reach 430 eV, with the PAW files C_GW, Ge_d_GW and Si_GW. The array folds host states near the conduction edge onto each other, and the dopant's self-consistent potential mixes them. The scattering potential is the root-mean-square matrix element between those that first become nearly level, about 0.00 eV from the edge and 1.44 Å⁻¹ apart, times the cell's volume. Where a second band is nearly level at the same wavevector, the mean includes the element with it too, which may be zero by symmetry. In the Born approximation the rate of scattering between them goes as its square. It isn't a mobility, and says nothing of scattering between other states. It's left out where the dopant mixes them strongly with further levels. Levels are from the doped cell's valence edge, and their ranges are over the k-points that were run. The dopant's own are the states with over a quarter of their weight on it, within the energies that were looked at. For these levels, an edge that isn't well defined is taken as the undoped cell's, aligned by the potential at the cores, or, in a cell with no free carriers or partly filled band, as its lowest empty level, if that is higher.", "known_error": "For 11 isovalent dopants in tetrahedral hosts and In₂O₃, HSE06's change of gap, with the lattice free, always had the measured sign, and a median error of 0.02 eV, or 18% (15 to 34% in the meta-GGAs). It missed our check on the differences between one host's dopants. In our tests on F in ZnO and Al in Si, a cutoff of 620 eV with finer grids moved the meta-GGAs' change of gap, Fermi level and mass by at most 1%. For Al in 54 atoms of Si, a finer k-mesh moved HSE06's by 3%, 1% and under 1%. The array's shape matters. For 147 dopants in two shapes of cell, scaled to one concentration, r²SCAN's change of gap differed by a median of 0.012 eV (28% of it), and for one in ten by over 0.04 eV, or more than its own size.", "HSE06, a screened hybrid": {"k_mesh": "2×2×2, shifted off Γ", "spin": "It was run without spin.", "outcome": "It gives no free carriers.", "undoped_gap_eV": 2.223, "conduction_edge": {"shift_eV": -0.027, "weight_kept_percent": 98, "on_the_dopant_percent": 2.6, "split_between": [{"shift_eV": -0.207, "weight_percent": 32}, {"shift_eV": 0.06, "weight_percent": 66}]}, "valence_edge": {"note": "It isn't well defined, since the dopant spreads its weight over levels that lie well apart.", "split_between": [{"shift_eV": -0.421, "weight_percent": 49}, {"shift_eV": 0.53, "weight_percent": 48}]}, "gap_between_the_cell's_filled_and_empty_bands_at_the_k_points_run_eV": 1.487, "conduction_band_at_the_level_that_one_electron_for_each_dopant_would_reach": {"slope_over_the_undoped_band's": 1.0, "at_each_pair_of_k_points": [1.0, 1.0], "with_only_the_seven_nearest_put_down_to_the_array": 1.0, "with_the_array's_own_slowing": 0.98, "weight_kept_percent": 92, "on_the_dopant_percent": 2.7, "mostly_in_its_shell": "s", "on_the_replaced_atom_when_undoped_percent": 0.9}, "scattering_potential_for_electrons_eV_ang3": 59.0, "impurity_bands_in_the_gap": [{"range_at_its_few_k_points_eV": [0.16, 0.53], "on_the_dopant_percent": 24, "on_its_neighbours_percent": 17, "can_hold_electrons": 4}], "dopant's_own_levels": [{"shell": "p", "range_at_its_few_k_points_eV": [-0.19, -0.19], "on_the_dopant_percent": 30}], "energies_looked_at_eV": [-1.4, 5.7], "notes": ["Its k-mesh is too coarse to give a wide band's mean level or filling, and may part one such band into several entries."]}, "r²SCAN, a meta-GGA": {"k_mesh": "6×6×6, shifted off Γ", "spin": "It was run without spin.", "outcome": "It gives no free carriers.", "undoped_gap_eV": 1.72, "conduction_edge": {"shift_eV": -0.021, "weight_kept_percent": 98, "on_the_dopant_percent": 2.5, "split_between": [{"shift_eV": -0.204, "weight_percent": 32}, {"shift_eV": 0.068, "weight_percent": 66}]}, "valence_edge": {"note": "It isn't well defined, since the dopant spreads its weight over levels that lie well apart.", "split_between": [{"shift_eV": -0.412, "weight_percent": 48}, {"shift_eV": 0.499, "weight_percent": 49}]}, "gap_between_the_cell's_filled_and_empty_bands_at_the_k_points_run_eV": 1.018, "conduction_band_at_the_level_that_one_electron_for_each_dopant_would_reach": {"slope_over_the_undoped_band's": 1.0, "at_each_pair_of_k_points": [1.0, 1.0], "with_only_the_seven_nearest_put_down_to_the_array": 1.0, "with_the_array's_own_slowing": 0.98, "weight_kept_percent": 91, "on_the_dopant_percent": 2.6, "mostly_in_its_shell": "s", "on_the_replaced_atom_when_undoped_percent": 0.9}, "scattering_potential_for_electrons_eV_ang3": 60.0, "impurity_bands_in_the_gap": [{"mean_eV": 0.31, "range_eV": [0.14, 0.5], "filled_percent": 100, "on_the_dopant_percent": 24, "on_its_neighbours_percent": 17, "can_hold_electrons": 4}], "dopant's_own_levels": [{"shell": "p", "lies": "in the gap", "mean_eV": 0.08, "range_eV": [-0.2, 0.39], "filled_percent": 100, "on_the_dopant_percent": 27}], "energies_looked_at_eV": [-1.4, 5.2]}, "TASK, a meta-GGA made for band gaps": {"k_mesh": "6×6×6, shifted off Γ", "spin": "It was run without spin.", "outcome": "It gives no free carriers.", "undoped_gap_eV": 1.99, "conduction_edge": {"shift_eV": -0.024, "weight_kept_percent": 98, "on_the_dopant_percent": 2.6, "split_between": [{"shift_eV": -0.233, "weight_percent": 32}, {"shift_eV": 0.078, "weight_percent": 66}]}, "valence_edge": {"note": "It isn't well defined, since the dopant spreads its weight over levels that lie well apart.", "split_between": [{"shift_eV": -0.429, "weight_percent": 48}, {"shift_eV": 0.533, "weight_percent": 50}]}, "gap_between_the_cell's_filled_and_empty_bands_at_the_k_points_run_eV": 1.223, "conduction_band_at_the_level_that_one_electron_for_each_dopant_would_reach": {"slope_over_the_undoped_band's": 1.0, "at_each_pair_of_k_points": [1.0, 1.0], "with_only_the_seven_nearest_put_down_to_the_array": 1.0, "with_the_array's_own_slowing": 0.98, "weight_kept_percent": 90, "on_the_dopant_percent": 2.7, "mostly_in_its_shell": "s", "on_the_replaced_atom_when_undoped_percent": 0.9}, "scattering_potential_for_electrons_eV_ang3": 68.0, "impurity_bands_in_the_gap": [{"mean_eV": 0.34, "range_eV": [0.16, 0.53], "filled_percent": 100, "on_the_dopant_percent": 25, "on_its_neighbours_percent": 16, "can_hold_electrons": 4}], "dopant's_own_levels": [{"shell": "p", "lies": "in the gap", "mean_eV": 0.13, "range_eV": [-0.19, 0.42], "filled_percent": 100, "on_the_dopant_percent": 27}], "energies_looked_at_eV": [-1.4, 5.5]}, "LAK, a meta-GGA made for gaps and bonding": {"k_mesh": "6×6×6, shifted off Γ", "spin": "It was run without spin.", "outcome": "It gives no free carriers.", "undoped_gap_eV": 2.134, "conduction_edge": {"shift_eV": -0.039, "weight_kept_percent": 98, "on_the_dopant_percent": 2.5, "split_between": [{"shift_eV": -0.252, "weight_percent": 32}, {"shift_eV": 0.064, "weight_percent": 66}]}, "valence_edge": {"note": "It isn't well defined, since the dopant spreads its weight over levels that lie well apart.", "split_between": [{"shift_eV": -0.41, "weight_percent": 49}, {"shift_eV": 0.532, "weight_percent": 48}]}, "gap_between_the_cell's_filled_and_empty_bands_at_the_k_points_run_eV": 1.35, "conduction_band_at_the_level_that_one_electron_for_each_dopant_would_reach": {"slope_over_the_undoped_band's": 1.01, "at_each_pair_of_k_points": [1.0, 1.01], "with_only_the_seven_nearest_put_down_to_the_array": 1.0, "with_the_array's_own_slowing": 0.99, "weight_kept_percent": 90, "on_the_dopant_percent": 2.8, "mostly_in_its_shell": "s", "on_the_replaced_atom_when_undoped_percent": 0.8}, "scattering_potential_for_electrons_eV_ang3": 70.0, "impurity_bands_in_the_gap": [{"mean_eV": 0.35, "range_eV": [0.18, 0.53], "filled_percent": 100, "on_the_dopant_percent": 25, "on_its_neighbours_percent": 17, "can_hold_electrons": 4}], "dopant's_own_levels": [{"shell": "p", "lies": "in the gap", "mean_eV": 0.14, "range_eV": [-0.15, 0.43], "filled_percent": 100, "on_the_dopant_percent": 27}], "energies_looked_at_eV": [-1.4, 5.6]}, "agreement": "The methods agree on the number of free carriers."}, "run_times": ["PBEsol relaxation of a doped cell in VASP, 6 runs (64 atoms): 110 to 310 s each on 8 vCPUs (AMD EPYC).", "r²SCAN relaxation of a doped cell in VASP (64 atoms): 493 s on 8 vCPUs (AMD EPYC).", "r²SCAN relaxation of a doped cell in VASP (64 atoms): 1,271 s on 16 vCPUs (AMD EPYC).", "r²SCAN stress of the doped cell in VASP (64 atoms): 851 s on 8 vCPUs (AMD EPYC).", "r²SCAN stress of the undoped cell in VASP (64 atoms): 583 s on 8 vCPUs (AMD EPYC).", "r²SCAN bands of the doped cell in VASP (64 atoms): 534 s on 16 vCPUs (Intel Xeon).", "r²SCAN bands of the undoped cell in VASP (64 atoms): 309 s on 32 vCPUs (AMD EPYC).", "TASK bands of the doped cell in VASP (64 atoms): 302 s on 16 vCPUs (AMD EPYC).", "TASK bands of the undoped cell in VASP (64 atoms): 179 s on 32 vCPUs (AMD EPYC).", "LAK bands of the doped cell in VASP (64 atoms): 356 s on 16 vCPUs (AMD EPYC).", "LAK bands of the undoped cell in VASP (64 atoms): 204 s on 32 vCPUs (AMD EPYC).", "HSE06 bands of the doped cell in VASP (64 atoms): 697 s on 32 vCPUs (AMD EPYC).", "HSE06 bands of the undoped cell in VASP (64 atoms): 603 s on 32 vCPUs (AMD EPYC)."]}